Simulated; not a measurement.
{"formula": "Ca8PdAu2", "space_group": "C2/m", "property": "Mössbauer parameters", "of": {"nucleus": "197Au"}, "method": {"name": "r²SCAN", "program": "dft", "known_error": "Those of linear gold(I) were 11 to 38% too small, and those of square-planar gold(III) up to 1.9 mm/s off, most of all where the measured one is near zero."}, "notes": ["Spin–orbit coupling is left out, which can move the gradients at and beside Au. In our tests it moved some heavy elements' by next to nothing, and Bi's in Bi₂Se₃ by over half.", "The line was fitted to shifts from −1.47 to +2.45 mm/s, so one outside that range may be further off."], "structure": {"cell": {"a": 12.718, "b": 9.083, "c": 6.877, "beta": 107.69}, "sites": [["Ca", "4i", 0.1328, 0, 0.741], ["Ca", "4i", 0.4229, 0, 0.2229], ["Ca", "8j", 0.1492, 0.2045, 0.2495], ["Pd", "2a", 0, 0, 0], ["Au", "4i", 0.3192, 0, 0.5607]], "relaxed_in": "r²SCAN", "starting_structure": "a guess, made by putting other elements into a known structure and scaling its cell"}, "values": {"sites": {"Au": {"isomer_shift_mm_per_s": null, "quadrupole_splitting_mm_per_s": -1.52, "Vzz_1e21_V_per_m2": -13.7, "asymmetry": 0.53, "Vzz_axis": "at 68° to its shortest bond (to Ca)"}}}, "ground_state": {"method": "r²SCAN", "program": "dft", "energy_above_hull_meV_per_atom": 53, "magnetic_order": "none"}, "notes_on_the_results": {"notes": ["The parameters are for atoms at rest. Velocities are for the γ ray of 77.3 keV. The splitting has the sign of eQVzz, for the ground level's tabulated quadrupole moment Q of +547 mb (Stone, IAEA, INDC(NDS)-0833, 2021).", "At Au the isomer shift comes out as +7.56 mm/s.", "At Au, a coarser mesh of k-points changes the quadrupole splitting by 0.08 mm/s.", "By Löwdin's projections in the DFT code, Au's d orbitals hold 9.68 electrons, and dxy + dx²−y² − (dxz + dyz)/2 − dz² is −0.01, with z along the axis of Vzz. These counts move charge from anions to cations, so they compare only between sites with like neighbours, and to about 0.03 electron. A positive imbalance makes Vzz more positive, but uneven p orbitals, which aren't counted, often outweigh it.", "The isomer shift is against a source in Pt, from the density at the nucleus by a straight line that is fitted to the measured shifts of 12 sites. It misses those by nearly a fifth of their range, so the shift isn't given as a value."]}, "run_times": {"this_property": ["r²SCAN single point with electric field gradients (11 atoms, 490 k-points): 1.9 min on 4 vCPUs (Intel Xeon).", "r²SCAN single point with electric field gradients on a coarser k-mesh as a check (11 atoms, 252 k-points): 39 s on 4 vCPUs (Intel Xeon).", "r²SCAN single point (11 atoms, 252 k-points): 21 s on 16 vCPUs (AMD EPYC).", "Together these used 16 vCPU-minutes."]}}